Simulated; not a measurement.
{"formula": "HoBi2O4Br", "space_group": "P4/mmm", "property": "electric field gradients and quadrupole couplings", "method": {"name": "r²SCAN", "program": "our DFT code", "known_error": "In our tests on 74 crystals, 83 quadrupole couplings of various elements lay typically 10% from the measured ones, and within 25% four times in five, though small ones can be far off."}, "notes": ["The gradients are for atoms at rest. Vzz is the tensor's principal value of largest size. A coupling is the size of eQVzz/h, for the isotope's tabulated quadrupole moment Q (Stone, IAEA, INDC(NDS)-0833, 2021, and for Bi arXiv:2503.19488). The gradients are calculated with harder PAW data than usual, which can change the gradients at elements other than Bi by about a tenth.", "Spin–orbit coupling is left out, which can move the gradients at and beside Bi. In our tests it moved some heavy elements' by next to nothing, and Bi's in Bi₂Se₃ by over half.", "Any hyperfine field from the 4f moments of Ho is left out.", "The remaining notes are on the crystal's structure and ground state.", "Ho is calculated as trivalent, with its 4f electrons held in the core, so their moment and levels are left out. Its PAW file is pslibrary's, regenerated with an added f projector that was set by agreement with VASP.", "The gap in r²SCAN is typically 20 to 30% too narrow, by our tests.", "With spin–orbit coupling a gap in r²SCAN is usually too narrow, so it needn't be nearer the real one than the gap without.", "The ground state's values with spin–orbit coupling are our DFT code's without it, plus the changes that VASP finds in r²SCAN, since our DFT code can't add it with our PAW files that hold 4f electrons in the core."], "caution": "Some of these results are doubtful; see the notes after them.", "structure": {"cell": {"a": 3.867, "c": 9.248}, "sites": [["Ho", "1a", 0, 0, 0], ["Bi", "2h", 0.5, 0.5, 0.2671], ["O", "4i", 0, 0.5, 0.1473], ["Br", "1b", 0, 0, 0.5]], "relaxed_in": "r²SCAN", "starting_structure": "a measured one from the Crystallography Open Database"}, "values": {"sites": {"Ho": {"Vzz_1e21_V_per_m2": null}, "Bi": {"Vzz_1e21_V_per_m2": -23.8, "asymmetry": 0.0, "Vzz_axis": "along c", "isotope": "209Bi", "quadrupole_coupling_size_MHz": 243, "highest_NQR_line_MHz": 40.5}, "O": {"Vzz_1e21_V_per_m2": 6.39, "asymmetry": 0.91, "isotope": "17O", "quadrupole_coupling_size_MHz": 3.95, "highest_NQR_line_MHz": 1.06}, "Br": {"Vzz_1e21_V_per_m2": 4.5, "asymmetry": 0.0, "isotope": "79Br", "quadrupole_coupling_size_MHz": 33.6, "highest_NQR_line_MHz": 16.8}}}, "ground_state": {"method": "r²SCAN", "program": "our DFT code", "energy_above_hull_meV_per_atom": 0, "magnetic_order_without_4f_moments": "none"}, "notes_on_the_results": {"notes": ["In 10²¹ V/m², Vzz comes out as −3.4 (asymmetry 0.00) at Ho. That isn't given as a value, since the 4f electrons are frozen as a round shell, which leaves out their own gradient.", "By Löwdin's projections, Bi's p orbital along the axis of Vzz holds 0.67 electrons, and the two across it 0.54 each on average. These counts move charge from anions to cations, so they compare only between sites with like neighbours, and to about 0.03 electron. In our tests an imbalance of under 0.2 electron followed the gradient poorly.", "Where the asymmetry is near 1, Vzz's sign and axis say little.", "The remaining notes are on the crystal's structure and ground state.", "The ground state's band edges weren't searched for again with spin–orbit coupling, so its gap with that may be too wide."]}, "run_times": {"this_property": ["Our DFT code, r²SCAN single point with electric field gradients (8 atoms, 256 k-points, 800 eV cutoff): 12 s on 4 vCPUs (AMD EPYC).", "Our DFT code, r²SCAN single point (8 atoms, 256 k-points): 11 s on 4 vCPUs (AMD EPYC).", "Together these used 92 vCPU-seconds."]}}